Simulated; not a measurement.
{"formula": "Ca2Fe2O5", "space_group": "Pnma", "property": "relaxed structure and ground state", "method": {"name": "r²SCAN+D4", "program": "dft", "in_general": "The crystal is relaxed with density functional theory in a plane-wave PAW code, using r²SCAN+D4, with spin. That is r²SCAN, a meta-GGA functional, with the D4 correction for dispersion forces. DFT starts from a learned potential's guess (PET-MAD or PET-OMat) where that lies near the starting structure, and from the starting structure too where the guess goes far. A few collinear magnetic orders are tried wherever a moment survives, and the relaxation keeps the starting symmetry unless such an order lowers it. All this is at 0 K, for perfectly ordered crystals, without zero-point energy, spin–orbit coupling or a Hubbard U. D4 adds an attraction between pairs of atoms, whose strength goes by their elements, their numbers of neighbours and their estimated charges, and a term for triples. For many elements the pairs' strength can change abruptly with the number of neighbours, which put steps of up to 40 meV per atom in the energies of their measured crystals as we scaled the cells. Such steps turned up with Be, Na, Mg, K, Ca, Cr, Mn, Fe, Co, Ni, Rb, Sr, Tc, Ru, Pd, In, Sn, Cs, Ba, Eu, Re, Os, Tl and Pb, though seldom with some of them. Smaller ones, of up to about 7 meV per atom, also turned up with some of the other elements, most often Mo and W."}, "notes": ["The dispersion term of r²SCAN+D4 can change abruptly with an atom's number of neighbours. As we scaled measured crystals' cells, this put steps of up to 25 meV per atom in the energies of some with Ca, and of up to 39 meV per atom in the energies of some with Fe. We didn't check this crystal or its elements' references for such a step. One could make its cell and energy wrong."], "structure": {"cell": {"a": 5.415, "b": 14.651, "c": 5.56}, "sites": [["Ca", "8d", 0.027, 0.1086, 0.4794], ["Fe", "4a", 0, 0, 0], ["Fe", "4c", 0.0538, 0.25, 0.9365], ["O", "4c", 0.3987, 0.25, 0.8712], ["O", "8d", 0.0281, 0.6405, 0.9242], ["O", "8d", 0.2297, 0.5177, 0.27]], "relaxed_in": "r²SCAN+D4", "starting_structure": "a measured one from the Crystallography Open Database", "before_relaxation": {"space_group": "Pnma", "cell": {"a": 5.425, "b": 14.784, "c": 5.593}, "sites": [["Ca", "8d", 0.0184, 0.1079, 0.4769], ["Fe", "4a", 0, 0, 0], ["Fe", "4c", 0.0538, 0.25, 0.9346], ["O", "4c", 0.4035, 0.25, 0.8797], ["O", "8d", 0.0267, 0.641, 0.9226], ["O", "8d", 0.2371, 0.5162, 0.2625]]}}, "values": {"volume_Å3_per_atom": 12.25, "density_g_per_cm3": 4.09, "formation_energy_eV_per_atom": -2.453, "band_gap_eV": 1.24, "least_direct_gap_eV": 1.33, "magnetic_order": "antiferromagnetic", "net_spin_moment_μB_per_formula_unit": 0.0, "largest_atomic_spin_moment_μB": 3.74}, "measured": ["Measured at 300 K: a = 5.425 Å, b = 14.784 Å and c = 5.593 Å (Kagomiya et al., Physical Chemistry Chemical Physics, 2017; COD 7229416). The relaxed volume is 1.7% smaller. In the measured cell, the relaxed fractional coordinates put every atom within 0.07 Å of its measured place."], "notes_on_the_results": {"notes": ["Relaxed Ca₂Fe₂O₅: space group Pnma, 36 atoms in the primitive cell, 12.25 Å³ per atom, 4.09 g/cm³", "Neighbours: Ca has 8 O (6 at 2.31 to 2.47 and 2 at 2.82 to 3.06 Å) and 1 Fe at 3.02 Å [1 more O at 3.36 Å]. Fe1 has 6 O (2 at 1.96, 2 at 1.97 and 2 at 2.11 Å) [FeO₆ octahedron, angles 87 to 93°]. Fe2 has 4 O (2 at 1.84, 1 at 1.90 and 1 at 1.91 Å) [FeO₄ tetrahedron, angles 105 to 122°]. O1 has 2 Fe at 1.90 and 1.91 Å (127° apart) and 2 Ca at 2.34 Å. O2 has 2 Fe at 1.84 and 2.11 Å and 3 Ca (1 at 2.31, 1 at 2.47 and 1 at 3.06 Å). O3 has 2 Fe at 1.96 and 1.97 Å (162° apart) and 4 Ca (3 at 2.38 to 2.47 and 1 at 2.82 Å). The shortest Ca–Ca distance is 3.20 Å and Fe–Fe 3.41 Å.", "Formation energy: −2.453 eV per atom, from fcc Ca (space group Fm-3m), ferromagnetic bcc Fe (space group Im-3m) and O₂ molecules.", "Magnetism: antiferromagnetic, with no net moment. Spins are opposed in all of the Fe2–Fe2 pairs at 3.41 Å and in all of the Fe1–Fe2 pairs at 3.69 Å. The spins form alternating (120) layers, 2.2 Å apart. The pairs that O bridges at over 140° are Fe–O–Fe at 3.88 Å (162°), all opposed. The moments within atomic spheres, whose radii are about 0.4 of each atom's shortest bond and so grow with it, are Fe1 ±3.74, Fe2 ±3.51, O2 ±0.13 μB.", "This is the lowest state found from 34 collinear starts. On the structure relaxed from parallel spins, rougher runs with fewer k-points give the states these energies in meV per Fe, by the share of pairs that are opposed: this order (all of Fe2–Fe2 at 3.38 Å, all of Fe1–Fe2 at 3.75 Å, all of Fe1–Fe1 at 3.86 Å and none at 7.45 Å), −283; all of Fe2–Fe2 at 3.38 Å, half of Fe1–Fe2 at 3.75 Å, all of Fe1–Fe1 at 3.86 Å and all at 7.45 Å, −234; all of Fe2–Fe2 at 3.38 Å, half of Fe1–Fe2 at 3.75 Å, all of Fe1–Fe1 at 3.86 Å and none at 7.45 Å, −233; parallel, 0. With each relaxed and with the full k-points, this state lies 306 meV per Fe below parallel spins. The list leaves out further states, from −222 up. In the list, the state at 0 is a metal.", "Band gap (r²SCAN+D4): 1.24 eV, indirect, from the zone-boundary point k = (0, 0, 0.5) to the zone-boundary point k = (0.5, 0, 0). The least direct gap is 1.33 eV, at the zone-boundary point k = (0, 0, 0.5). Here k is in the reciprocal axes of the conventional cell."]}, "run_times": {"this_calculation": ["The learned potential PET-OMat, first guess at the structure, which DFT may not use (36 atoms): 10 s on 4 vCPUs (AMD EPYC).", "r²SCAN+D4 single point, 2 runs (36 atoms): 22 s (50 k-points, light settings) and 2.1 min (18 k-points, spin-polarised) on 4 vCPUs.", "r²SCAN+D4 single point, 38 runs (spin-polarised): from 22 s (36 atoms, 50 k-points, light settings) to 3.4 min (72 atoms, 24 k-points, light settings) on 16 vCPUs, summing to 39 min.", "r²SCAN+D4 relaxation, 2 runs (36 atoms, spin-polarised, 8 steps): 97 s (24 k-points) and 3.6 min (100 k-points) on 16 vCPUs (AMD EPYC).", "r²SCAN+D4 single point with band energies, 3 runs (36 atoms, 100 k-points, spin-polarised): from 52 s (bands at 25 k-points) to 2.9 min (bands at 15 k-points) on 16 vCPUs, summing to 4.8 min.", "Together these used 13 vCPU-hours."]}}